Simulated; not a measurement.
{"formula": "Ba3CaSn2O6", "space_group": "P-3m1", "property": "band gap", "method": {"name": "HSE06, without phonons or spin–orbit coupling, but for the values that name the coupling", "program": "dft", "known_error": "In our tests on 31 oxides and halides of Zn, Cd, Ga, In, Ge, Sn or Sb, HSE06's gap was nearly always narrower than the measured one, by 0.55 eV on average."}, "notes": ["The change that spin–orbit coupling makes to the gap is from HSE06 made self-consistent with it."], "values": {"band_gap_eV": 2.56, "gap_type": "indirect", "valence_top_at": "Γ", "conduction_bottom_at": "K", "least_direct_gap_eV": 2.88, "least_direct_gap_at": "Γ", "band_gap_with_spin_orbit_eV": 2.57, "least_direct_gap_with_spin_orbit_eV": 2.85}, "structure": {"cell": {"a": 6.116, "c": 7.067}, "sites": [["Ba", "1a", 0, 0, 0], ["Ba", "2d", "1/3", "2/3", 0.3766], ["Ca", "1b", 0, 0, 0.5], ["Sn", "2d", "1/3", "2/3", 0.8531], ["O", "6i", 0.1731, 0.8269, 0.6963]], "relaxed_in": "r²SCAN", "starting_structure": "a calculated one from the Alexandria database"}, "ground_state": {"method": "r²SCAN", "program": "dft", "energy_above_hull_meV_per_atom": 0, "band_gap_eV": 2.16, "band_gap_with_spin_orbit_eV": 2.16, "magnetic_order": "none"}, "run_times": {"this_property": ["HSE06 single point with band energies (12 atoms, 4×4×4 k-mesh, bands at 2 k-points): 27 s on 16 vCPUs (Intel Xeon).", "HSE06 single point (12 atoms, 18 k-points): 8 s on 16 vCPUs (Intel Xeon).", "HSE06+SOC single point (12 atoms, 18 k-points): 21 s on 16 vCPUs (AMD EPYC).", "Together these used 15 vCPU-minutes."]}}